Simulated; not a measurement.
{"formula": "Tl2Ce2US6", "space_group": "C2/m", "property": "relaxed structure and formation energy", "method": {"name": "r²SCAN+rVV10", "program": "dft", "known_error": "On compounds of Pa to Cm in our tests, with or without rVV10, it missed over 50 measured formation enthalpies by 0.07 to 0.08 eV per atom and 147 volumes by 2.2% on average. Its competing phases and elements may have used any of our builds. Put on one zero, their energies agreed within 0.13 meV per atom in nine of ten, but about one magnetic run in fifty ended in another state."}, "notes": ["A learned potential took the relaxation's first steps, and DFT finished it. No distortion of lower symmetry was looked for, except any that an order of spins or orbitals brings, so the crystal may be unstable against one.", "The values with spin–orbit coupling rest on a further run, with no atom moved and the spins started along c. All the others leave it out. With Pa to Cm we haven't tested the coupling's effect on the formation energy against measurement, and it can differ much between functionals and between programs.", "The hull is built from a list of measured and predicted phases of these elements, in the same method. Most of those were relaxed by a learned potential and then loosely by DFT, which in a few left the potential's cell as it was.", "In our tests the cohesive energies of Th to Cm missed by up to 1 eV per atom.", "Without spin–orbit coupling, which lowers free atoms of Tl, Pb, Bi and Po, the cohesive energy is too high.", "A label such as S1 counts that element's sites, in the structure's order.", "The formation energy is relative to hcp Tl, fcc Ce, α-U and orthorhombic S₈.", "Our list of phases has no other structure of this formula, so none was compared.", "r²SCAN leaves the 4f electron of trivalent Ce at the Fermi level, which can make an insulator a metal. A partly filled 4f shell has several states in r²SCAN, and a calculation can end in one that is up to 0.1 eV per atom above the lowest.", "A partly filled 5f shell has several states in r²SCAN, and a calculation can end in one that is up to 0.1 eV per atom above the lowest, with another gap and another ranking of the magnetic orders.", "The moments on uranium are the spins alone, without the orbital moment, which opposes the spin and is usually as large or larger. The real moments on uranium, and their order, may be quite different, or they may vanish.", "Uranium has no stable isotope, so this crystal is radioactive.", "Its gap is called direct or indirect in the zone of the magnetic cell, which is twice as large as the crystal's primitive cell and folds its bands. r²SCAN puts the filled 5f levels of uranium too high and the empty ones too low, so the real gap may be much wider than r²SCAN's.", "r²SCAN+rVV10 can choose the wrong magnetic order, or give one to a crystal that really has none.", "The moment on Ce is the spin alone, without the orbital moment, which opposes the spin and is usually larger."], "caution": "Some of these results are doubtful; see the notes after them.", "structure": {"cell": {"a": 7.2, "b": 12.456, "c": 7.719, "beta": 108.42}, "sites": [["Tl", "4g", 0, 0.1696, 0], ["Ce", "4h", 0, 0.3338, 0.5], ["U", "2c", 0, 0, 0.5], ["S", "4i", 0.2467, 0, 0.2979], ["S", "8j", 0.2258, 0.1614, 0.6992]], "relaxed_in": "r²SCAN+rVV10", "before_relaxation": {"source": "a calculated one from the Alexandria database", "space_group": "C2/m", "cell": {"a": 7.151, "b": 12.326, "c": 7.878, "beta": 107.73}, "sites": [["Tl", "4g", 0, 0.1683, 0], ["Ce", "4h", 0, 0.3344, 0.5], ["U", "2c", 0, 0, 0.5], ["S", "4i", 0.2521, 0, 0.3032], ["S", "8j", 0.225, 0.1625, 0.6936]]}}, "values": {"formation_energy_eV_per_atom": -1.672, "energy_above_hull_meV_per_atom": 74, "cohesive_energy_eV_per_atom": 5.11, "band_gap_eV": 0.32, "gap_is_direct": true, "least_direct_gap_eV": 0.32, "density_g_per_cm3": 5.66, "volume_Å3_per_atom": 29.86, "magnetic_order": "antiferromagnetic", "kind_of_order_is_decided_in_this_method": true, "net_moment_μB_per_formula_unit": 0.0, "formation_energy_with_spin_orbit_eV_per_atom": -1.643, "band_gap_with_spin_orbit_eV": 0.3, "dimensions_of_bonding": 3, "is_polar": false, "nearest_neighbours_Å": {"U–S": 2.71, "Ce–S": 2.83, "Tl–S": 3.21}, "neighbours": {"Tl": "6 S (2 at 3.21, 2 at 3.23 and 2 at 3.29 Å) [TlS₆ octahedron, angles 76 to 102°]", "Ce": "6 S (2 at 2.83, 2 at 2.86 and 2 at 2.87 Å) [CeS₆ octahedron, angles 81 to 97°]", "U": "6 S (2 at 2.71 and 4 at 2.73 Å) [US₆ octahedron, angles 85 to 95°]", "S1": "1 U at 2.71 Å, 2 Ce at 2.87 Å and 2 Tl at 3.21 Å", "S2": "1 U at 2.73 Å, 2 Ce at 2.83 and 2.86 Å and 2 Tl at 3.23 and 3.29 Å"}, "lowest_mixture_of_other_formulas": [{"formula": "Ce2US5", "space_group": "Pnma", "share_of_atoms": 0.485, "formation_energy_eV_per_atom": -2.235, "structure_is_from": "the Materials Project"}, {"formula": "Tl4US4", "space_group": "C2/m", "share_of_atoms": 0.273, "formation_energy_eV_per_atom": -0.938, "structure_is_from": "Alexandria"}, {"formula": "TlCeS2", "space_group": "R-3m", "share_of_atoms": 0.242, "formation_energy_eV_per_atom": -1.677, "structure_is_by_analogy": true}], "energy_above_that_mixture_meV_per_atom": 74}, "notes_on_the_results": {"notes": ["Through its 6 S, Tl shares edges with 3 Tl, 4 Ce and 2 U, and corners with 4 Ce and 2 U. Through its 6 S, Ce shares edges with 4 Tl, 3 Ce and 3 U, and corners with 4 Tl. Through its 6 S, U shares edges with 4 Tl and 6 Ce, and corners with 4 Tl.", "In its magnetic order, a distortion strains the crystal by up to 0.3%, which is averaged out in the structure that is given.", "Spin–orbit coupling changes the gap by at most a third, and on average narrows the direct gaps by under a third of the least one, so the bands are taken not to be inverted by it."]}, "run_times": {"relaxation_and_ground_state": ["The learned potential PET-OMat, first guess at the structure, which DFT may not use (11 atoms): 8 s on 4 vCPUs (AMD EPYC).", "r²SCAN+rVV10 single point (11 atoms, 30 k-points, spin-polarised): 7.0 min on 4 vCPUs (Intel Xeon).", "r²SCAN+rVV10 single point, 11 runs (spin-polarised): from 27 s (11 atoms, 4×4×4 k-mesh, light settings) to 3.2 min (11 atoms, 63 k-points, light settings) on 16 vCPUs, summing to 19 min.", "r²SCAN+rVV10 relaxation, 2 runs (11 atoms, 135 k-points, spin-polarised): 2.1 min (2 steps) and 10 min (9 steps) on 16 vCPUs (Intel Xeon).", "r²SCAN+rVV10 relaxation, 4 runs (22 atoms, spin-polarised): from 14 min to 29 min (both of those: 72 k-points, 2 steps) on 32 vCPUs (Intel Xeon), summing to 79 min.", "r²SCAN+rVV10 single point (11 atoms, 63 k-points, light settings): 13 s on 4 vCPUs (Intel Xeon).", "r²SCAN+rVV10 single point, 2 runs (22 atoms, 32 k-points, spin-polarised, light settings): 39 s each on 16 vCPUs (Intel Xeon).", "r²SCAN+rVV10 relaxation, with its SCF unconverged, 4 runs (22 atoms, spin-polarised): from 5.0 min (32 k-points) to 7.9 min (72 k-points) on 16 vCPUs (Intel Xeon), summing to 27 min.", "r²SCAN+rVV10 single point with band energies, 3 runs (22 atoms, spin-polarised): from 54 s (18 k-points, bands at 13 k-points) to 4.1 min (72 k-points, bands at 130 k-points) on 16 vCPUs (Intel Xeon), summing to 7.0 min.", "r²SCAN+rVV10+SOC single point with band energies, 2 runs (22 atoms, 18 k-points): 3.5 min (with a search for the band edges over many further k-points) and 3.5 min (bands at 13 k-points) on 16 vCPUs (Intel Xeon).", "Together these used 62 vCPU-hours."]}}